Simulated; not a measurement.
{"property": "capture of carriers at a defect's level", "host": "monoclinic HfO₂", "formula": "HfO2", "space_group": "P2_1/c", "defect": "Al on a site of Hf next to a vacancy of O", "symbol": "Al_Hf–v_O", "level": "(0/-1)", "lies_on": "site 1 of O's 2 kinds (4 Hf at a mean 2.20 Å in the crystal)", "method": "Every value is calculated by DFT, and not measured, in our plane-wave PAW DFT code. Each is under its method's name: the screened hybrid HSE06; DD-r²SCAN, which is r²SCAN with a share of 1/ε∞ = 0.22 of unscreened exact exchange; the middle-range hybrid HISS; or plain r²SCAN, whose gap is too narrow. The cell has 144 sites, on r²SCAN's lattice, with one mean-value k-point and smooth cutoffs centred on 510 eV (HSE06 and HISS) and 540 eV (DD-r²SCAN and r²SCAN). Each charge's start came from a search of many sites, shapes and spins in r²SCAN and HSE06, on an earlier build. HSE06 relaxed those starts. To find two states that a downhill path joins, one charge's structure is then given the other charge and relaxed. Each method relaxed both states at those spins, and followed each along the line through the minima, with closed shells kept unpolarised. Lower electronic states were searched for at both minima's structures, and not at the other points. The points take a looser SCF tolerance than the default, which moved a test's energy by under 0.2 meV. Where the carrier leaves its orbital on the defect, the difference of the two curves is extended as a straight line. Levels have Kumagai and Oba's correction (Phys. Rev. B 89, 195205), and count from that method's own band edges. The ions beyond the cell are added, as a second vibration that a point charge displaces, to the relaxation energies, Huang–Rhys factors, light, barriers and cross-sections. Cross-sections follow Alkauskas, Yan and Van de Walle (Phys. Rev. B 90, 075202), on each method's anharmonic curves. All take HSE06's electron–phonon coupling with the bands within 26 meV of the edge, uncorrected for the cell's charge, and a point charge's Sommerfeld factor at HSE06's harmonic mean mass. That analysis is by our own code. There is no spin–orbit coupling, dispersion term, vibrational entropy or narrowing of the gap by vibrations.", "lab_check": {"result": "This kind missed most of the marks that were set before it was compared with measurements. Only its levels passed. The figures are HSE06's, mostly for Si, Ge and GaN, and no gate oxide or silicon nitride was checked.", "levels": "Passed in HSE06 and DD-r²SCAN, and missed in the other two. 55 of 57 were found, and missed by 0.13 eV on average (10% of the gap), and by up to 0.67. DD-r²SCAN's missed by 0.13, HISS's by 0.18 and r²SCAN's by 0.28. Differences within a host missed by 0.14 eV, which is 90% of their mean size, though those over 0.2 eV had the right sign in 93% of pairs. The only three in oxides (Ga₂O₃ and ZnO) were all about 0.4 eV too shallow (34 to 71% of their depth). HSE06's gaps of GaN and AlN are 8% too narrow, and the other hybrids' 5 to 16% too wide. Oxides' gaps may be further off.", "relaxation_energies": "Missed. 20 were too large by 0.17 eV on average (53% of the measured mean), as an offset and not a factor, and the other hybrids' were larger still. In GaN about 0.07 eV of that comes from how the measured ones are defined. Changes within a host were good to 28%, and those over 0.1 eV had the right sign in 96% of pairs. Ten phonon energies were 37% too low, largely as they leave out the ions beyond the cell.", "light": "Missed. All 16 energies were too low, by 0.45 eV on average (17%; DD-r²SCAN's missed by 12% and HISS's by 11%) and by up to 1.3 in ZnO, though changes over 0.2 eV within a host all had the right sign. Ten widths in GaN were within 11% on average, but their order was unreliable.", "cross_sections": "Missed badly. 30 of 44 got a value. The 16 that release under three times their relaxation energy were off by a median factor of 10, and by up to 10⁵. The other 14 were off by a median factor of about 6,000, and by up to 10¹⁰ or more, nearly all too low, as were all 7 at attractive centres.", "barriers": "Missed. The cross-sections' own had a value for only 11, which missed by 0.02 eV on average, or as much as their size. Of the 16 classical barriers on the curves, 8 were under 0.1 eV, and the rest were 0.12 to 2.3 eV. So a high barrier or a small cross-section here doesn't show that the real capture is slow."}, "known_error": "A random sample, of 69 levels of 25 defects, was repeated in HSE06 in a cell about twice as large, at one k-point. In gaps over 2 eV the levels moved by 0.3% of the gap on average, the relaxation energies by 1.5% of their mean and the barriers by 5% of theirs. In narrower gaps those were 1.3%, 7% and 27%, the last mostly in a few cases. Cross-sections typically moved under twofold, but at worst by over 10⁵ (in Ge). By the later, fuller set of those repeats, about one in nine distances between the minima, and one in seven Huang–Rhys factors, moved by 10% or more. Searching 26 crossings in all coordinates changed their barriers by about 20% of their mean, and lowered 5 by over 0.1 eV. In a small cell, VASP's HSE06 repeated 172 sums of the two relaxation energies to 0.3% of their mean in the wider gaps, and to 0.5% in the narrower. In one more it ended in another electronic state, and was 55% higher. A barrier that rests on an extended curve is rough. Searching 61 defects again, with three times the random moves, found a lower state at 7 of their 183 stable charges (4%).", "definitions": "Q is the mass-weighted distance along the straight line from the higher charge's minimum (x = 0) to the lower's (x = 1). A charge's relaxation energy is its energy at the other's structure above its own minimum. Its phonon energy is from the cell's curvature along Q about that minimum, and its Huang–Rhys factor counts the phonons in its relaxation. A barrier on the curves is the least classical energy at which the two states meet, with the carrier at its band's edge. Tunnelling or a crossing off the line can make a real activation energy far lower, and a repulsive centre's field adds to it. Marcus's is (released − λ)²/4λ, for the mean relaxation energy λ, where the two are within twofold. A capture is inverted if it releases more than the final charge's relaxation energy. Light's energies are vertical ones, between the level and that band's edge. They're given where they lie in the gap and both charges keep the carrier on the defect, and don't show that it glows. A width is at half height, for a Gaussian. It takes one vibration along the line for all those in the cell, and so is narrower than they would give wherever soft and stiff ones both take part. A cross-section is for direct capture by many phonons alone, into one final structure, and is the coefficient over √(3kT/m), with the density-of-states mass. It leaves out capture through excited or hydrogen-like states, other vibrations, Auger capture and light, so a real one can be far larger. The carrier is taken to be in its band, though many oxides trap holes by themselves. A host's atom between the sites, with an empty site beside it, has sometimes just swung aside by about 1 Å, with its bonds whole. A small v is a vacancy.", "notes_with_values_in_HSE06_unless_they_name_another_method": ["In this host HSE06 traps a hole with no defect, about 0.11 eV from its band's edge. So a defect binds one only by as much as its level is deeper than that.", "Some of these results are doubtful; see the notes after them."], "band_gap_eV": {"HSE06": 5.72, "DD-r²SCAN": 6.58, "HISS": 6.58, "r²SCAN": 4.59}, "level_above_valence_band_eV": {"HSE06": 4.15, "DD-r²SCAN": 4.67, "HISS": 4.81, "r²SCAN": 3.4}, "distance_between_the_minima_u½Å": {"HSE06": 2.8, "DD-r²SCAN": 2.79, "HISS": 2.81, "r²SCAN": 2.74}, "longest_move_of_an_atom_Å": {"HSE06": 0.11, "DD-r²SCAN": 0.11, "HISS": 0.11, "r²SCAN": 0.1}, "part_of_each_relaxation_energy_from_ions_beyond_the_cell_eV": 0.28, "states": [{"charge": 0, "net_spin_μB": 1, "structure_in_HSE06": "One Al lies on a 7-fold site of Hf, with 5 O at 1.82 to 2.04 Å. A 4-fold site of O is empty, 2.35 Å from the Al.", "relaxation_energy_eV": {"HSE06": 1.01, "DD-r²SCAN": 1.03, "HISS": 1.07, "r²SCAN": 0.95}, "phonon_energy_meV": {"HSE06": 28, "DD-r²SCAN": 28, "HISS": 29, "r²SCAN": 27}, "Huang_Rhys_factor": {"HSE06": 30.0, "DD-r²SCAN": 30.0, "HISS": 31.0, "r²SCAN": 28.0}}, {"charge": -1, "net_spin_μB": 0, "structure_in_HSE06": "One Al lies on a 7-fold site of Hf, with 5 O at 1.86 to 2.05 Å. A 4-fold site of O is empty, 2.28 Å from the Al.", "relaxation_energy_eV": {"HSE06": 0.99, "DD-r²SCAN": 1.02, "HISS": 1.05, "r²SCAN": 0.93}, "phonon_energy_meV": {"HSE06": 28, "DD-r²SCAN": 29, "HISS": 29, "r²SCAN": 28}, "Huang_Rhys_factor": {"HSE06": 29.0, "DD-r²SCAN": 29.0, "HISS": 30.0, "r²SCAN": 27.0}}], "electron_capture": {"reaction": "Al_Hf–v_O(0) + e⁻ → Al_Hf–v_O(-1)", "centre": "neutral", "energy_released_eV": {"HSE06": 1.57, "DD-r²SCAN": 1.91, "HISS": 1.76, "r²SCAN": 1.19}, "barrier_on_the_curves_eV": {"HSE06": 0.09, "r²SCAN": 0.02}, "Marcus's_barrier_eV": {"HSE06": 0.08, "DD-r²SCAN": 0.19, "HISS": 0.12, "r²SCAN": 0.02}, "emitted_light_eV": {"HSE06": 0.58, "DD-r²SCAN": 0.9, "HISS": 0.71, "r²SCAN": 0.26}, "its_width_at_0_K_eV": {"DD-r²SCAN": 0.49, "HISS": 0.5}, "absorbed_light_that_frees_the_carrier_eV": {"HSE06": 2.59, "DD-r²SCAN": 2.94, "HISS": 2.83, "r²SCAN": 2.14}, "direct_multiphonon_cross_section_at_300_K_cm²": {"HSE06": 1.6e-16, "DD-r²SCAN": 8.8e-18, "HISS": 6.4e-17, "r²SCAN": 9.5e-16}, "its_range_among_the_hybrids_in_decades": 1.3, "in_HSE06": {"coupling_eV_per_u½Å": 0.0082, "coupling_taken_at": "Al_Hf–v_O(-1)", "Sommerfeld_factor_at_300_K": 1.0, "coefficient_at_300_K_cm³_per_s": 1.5e-09, "cross_section_cm²": {"150 K": 1.2e-16, "450 K": 2.1e-16}, "its_activation_energy_near_300_K_eV": 0.02}}, "hole_capture": {"reaction": "Al_Hf–v_O(-1) + h⁺ → Al_Hf–v_O(0)", "centre": "attractive", "energy_released_eV": {"HSE06": 4.15, "DD-r²SCAN": 4.67, "HISS": 4.81, "r²SCAN": 3.4}, "barrier_on_the_curves_eV": {"HSE06": "over 2.5", "DD-r²SCAN": "over 2.5", "HISS": "over 2.5"}, "Marcus's_barrier_eV": {"HSE06": 2.46, "DD-r²SCAN": "over 2.5", "HISS": "over 2.5", "r²SCAN": 1.61}, "emitted_light_eV": {"HSE06": 3.13, "DD-r²SCAN": 3.64, "HISS": 3.74, "r²SCAN": 2.45}, "its_width_at_0_K_eV": {"HSE06": 0.49, "DD-r²SCAN": 0.5, "HISS": 0.51, "r²SCAN": 0.48}, "absorbed_light_that_frees_the_carrier_eV": {"HSE06": 5.14, "DD-r²SCAN": 5.68, "HISS": 5.87, "r²SCAN": 4.33}, "doubts_on_the_cross_section": "In HSE06 the capture releases over three times its relaxation energy, where one vibration gives far too little, and other routes usually take over. An attractive centre often captures much faster through its hydrogen-like states.", "direct_multiphonon_cross_section_at_300_K_cm²": {"HSE06": "under 1e-24", "DD-r²SCAN": "under 1e-24", "HISS": "under 1e-24", "r²SCAN": "under 1e-24"}, "in_HSE06": {"coupling_eV_per_u½Å": 0.0035, "coupling_taken_at": "Al_Hf–v_O(0)", "Sommerfeld_factor_at_300_K": 15.0}}, "agreement_between_methods": {"the_level_lies": {"in the gap's upper half": "HSE06, DD-r²SCAN, HISS and r²SCAN"}, "the_lower_barrier_on_the_curves_is": {"the electron's": "HSE06, DD-r²SCAN, HISS and r²SCAN"}, "the_electron's_capture_is": {"inverted": "HSE06, DD-r²SCAN, HISS and r²SCAN"}, "the_hole's_capture_is": {"inverted": "HSE06, DD-r²SCAN, HISS and r²SCAN"}, "range_of_λ_among_the_hybrids_as_percent_of_its_mean": 6}, "atoms_in_HSE06": {"orbital_that_takes_the_carrier": "By Löwdin's projections at x = 0.5 and one k-point, which can make like atoms differ, it has 26% on Hf1 (mostly d), 24% on Hf2 (mostly d), 20% on Hf3 (mostly d) and 6% on Al1 (mostly p), and 3% on the half of the atoms that is furthest from the defect.", "bonds_and_near_distances_that_change_most_Å_from_0_to_-1": ["Hf2–Hf3 3.655 → 3.466", "Hf2–Hf1 3.525 → 3.367", "Hf1–Hf3 3.435 → 3.285", "O13–Hf2 2.078 → 2.165", "Hf4–O4 2.532 → 2.447", "Hf1–O11 2.025 → 2.108", "Hf5–O6 2.369 → 2.288", "Hf3–O10 2.097 → 2.162", "Hf3–O12 2.063 → 2.115"], "shortest_distances_between_a_vacancy's_neighbours_Å": ["Hf–Hf 3.43 → 3.29 (3.41 in the perfect crystal)", "Hf–Hf 3.53 → 3.37 (3.44 in the perfect crystal)", "Hf–Al 3.60 → 3.48 (3.46 in the perfect crystal)", "Hf–Al 3.61 → 3.48 (3.44 in the perfect crystal)", "Hf–Hf 3.65 → 3.47 (3.56 in the perfect crystal)", "Hf–Al 4.12 → 3.97 (4.02 in the perfect crystal)"], "columns": "atom | place at x = 0, in Å from the defect's middle | move to x = 1, in Å | moments at x = 0 and 1, in μB | Bader charges likewise", "nearest_atoms": ["Al1 | 0.65 0.80 -0.57 | -0.03 -0.05 0.04 | 0.05 0.00 | 2.57 2.55", "O1 | 1.54 2.18 -1.37 | -0.02 -0.02 0.01 | 0.00 0.00 | -1.49 -1.48", "O2 | 2.09 -0.34 -0.33 | 0.02 0.00 0.00 | 0.01 0.00 | -1.47 -1.47", "O3 | 1.20 1.38 1.20 | 0.00 0.00 0.01 | 0.01 0.00 | -1.45 -1.45", "O4 | -0.24 -0.52 -1.78 | 0.03 -0.01 -0.07 | 0.03 0.00 | -1.52 -1.52", "O5 | -1.01 1.68 0.24 | -0.01 0.05 0.00 | 0.02 0.00 | -1.51 -1.51", "Hf1 | -2.24 0.35 1.54 | 0.07 -0.06 -0.03 | 0.26 0.00 | 2.44 2.13", "Hf2 | 0.01 -2.32 2.04 | -0.05 0.04 -0.07 | 0.24 0.00 | 2.56 2.43", "Hf3 | -1.79 -1.81 -1.09 | 0.05 0.04 0.08 | 0.17 0.00 | 2.67 2.51", "O6 | -1.08 -3.19 0.36 | -0.02 -0.10 -0.01 | 0.04 0.00 | -1.45 -1.43", "O7 | -2.93 -0.35 -0.30 | -0.03 0.02 -0.03 | 0.03 0.00 | -1.39 -1.37", "O8 | -1.07 -0.71 3.12 | -0.01 0.00 0.03 | 0.03 0.00 | -1.44 -1.42", "O9 | -0.81 1.95 -2.44 | -0.03 0.01 -0.01 | 0.00 0.00 | -1.38 -1.37", "O10 | -2.50 -1.18 -2.96 | 0.00 0.02 0.03 | 0.00 0.00 | -1.37 -1.37", "O11 | -3.93 1.42 1.26 | 0.00 0.00 -0.02 | 0.01 0.00 | -1.35 -1.36", "O12 | -3.50 -2.92 -1.37 | 0.01 0.02 0.03 | 0.00 0.00 | -1.36 -1.36", "Hf4 | 0.88 -2.27 -3.23 | -0.02 0.01 0.01 | 0.00 0.00 | 2.76 2.76", "O13 | 0.75 -2.95 3.88 | -0.02 0.03 0.01 | 0.01 0.00 | -1.35 -1.36", "Hf5 | -2.24 -4.87 1.55 | 0.01 0.00 -0.01 | 0.00 0.00 | 2.76 2.76"]}, "curves_in_HSE06": {"columns": "x | Q in u½Å | the cell's energy in eV above its own minimum, of Al_Hf–v_O(0) | of Al_Hf–v_O(-1). Brackets mark a point that the curve leaves out, as one charge's electrons are changing their state there or before it, and a dash one that wasn't obtained.", "points": ["-1.95 | -5.44 | (2.514) | –", "-1.41 | -3.95 | 1.392 | (3.418)", "-0.92 | -2.57 | 0.596 | 2.419", "-0.44 | -1.23 | 0.138 | 1.431", "0.00 | 0.00 | 0.000 | 0.710", "0.25 | 0.70 | 0.045 | 0.405", "0.50 | 1.40 | 0.181 | 0.182", "0.75 | 2.10 | 0.409 | 0.046", "1.00 | 2.80 | 0.729 | 0.000", "1.44 | 4.02 | 1.513 | 0.145", "1.89 | 5.27 | 2.620 | 0.606", "2.34 | 6.54 | 4.044 | 1.406", "2.81 | 7.85 | 5.845 | 2.606"]}, "host_crystal": {"primitive_cell_Å": ["5.1136 0.0000 -0.0068", "0.0000 5.1816 0.0000", "-0.8647 0.0000 5.2237"], "supercell_matrix": [[-1, 2, -1], [1, 2, 1], [2, -1, -1]], "nearest_image_Å": 12.4, "means_over_directions_in_r²SCAN": {"optical_permittivity": 4.55, "static_permittivity": 17.6, "mean_longitudinal_optical_phonon_meV": 83}, "masses_of_one_band_and_valley_in_HSE06": {"electron": {"density_of_states": 1.6, "harmonic_mean": 1.3}, "hole": {"density_of_states": 3.1, "harmonic_mean": 2.7}}}, "notes_on_the_results": {"notes_with_values_in_HSE06_unless_they_name_another_method": ["This Al_Hf–v_O(0) lies 0.44 eV above the lowest that was found at that charge, which lies on site 2 of O's 2 kinds (3 Hf at a mean 2.08 Å in the crystal). The level between the two charges' lowest states, which needs a change of site, is at 4.59 eV from the valence band's edge."]}, "run_times": ["HSE06 relaxation and search for lower electronic states in our DFT code, 4 runs (143 atoms): 33 to 42 s each on one H100.", "HSE06 in our DFT code: both charges' relaxations, the points of both curves, and the searches for lower electronic states (143 atoms): 229 s on one H100.", "HSE06 relaxation of the perfect supercell, and band edges in the primitive cell, in our DFT code (144 atoms): 19 s on one H200.", "HSE06 electron–phonon couplings with the band edges in our DFT code (143 atoms): 159 s on one H100.", "DD-r²SCAN in our DFT code: both charges' relaxations, the points of both curves, and the searches for lower electronic states (143 atoms): 281 s on one H100.", "DD-r²SCAN relaxation of the perfect supercell, and band edges in the primitive cell, in our DFT code (144 atoms): 17 s on one H200.", "HISS in our DFT code: both charges' relaxations, the points of both curves, and the searches for lower electronic states (143 atoms): 266 s on one H100.", "HISS relaxation of the perfect supercell, and band edges in the primitive cell, in our DFT code (144 atoms): 49 s on one H200.", "r²SCAN in our DFT code: both charges' relaxations, the points of both curves, and the searches for lower electronic states (143 atoms): 1,538 s on 32 vCPUs (AMD EPYC 9755).", "r²SCAN relaxation of the perfect supercell, and band edges in the primitive cell, in our DFT code (144 atoms): 20 s on 32 vCPUs (AMD EPYC)."]}